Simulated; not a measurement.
{"formula": "Ti2AuGa", "space_group": "Cmmm", "property": "magnetic ground state among collinear orders", "method": {"name": "r²SCAN", "program": "dft", "known_error": "On metals with no moment on V to Ni or in an f shell in our tests, it told rightly whether a magnet has a net moment or is an antiferromagnet in 4 of 7, gave moments to 7 of 18 that have no magnetic order, and made weak magnets' moments several times too large. Its competing phases and elements may have used any of our builds. Put on one zero, their energies agreed within 0.13 meV per atom in nine of ten, but about one magnetic run in fifty ended in another state."}, "notes": ["The moments are spins alone, and a site's is that within a sphere whose radius is about 0.4 of its atom's shortest bond.", "The values with spin–orbit coupling rest on a further run, with no atom moved and the spins started along c. All the others leave it out.", "r²SCAN can give a metal moments that are too large, or that the real one lacks, and can choose the wrong order."], "caution": "Some of these results are doubtful; see the notes after them.", "structure": {"cell": {"a": 5.677, "b": 7.894, "c": 2.911}, "sites": [["Ti", "4e", 0.25, 0.25, 0], ["Au", "2c", 0.5, 0, 0.5], ["Ga", "2d", 0, 0, 0.5]], "relaxed_in": "r²SCAN", "starting_structure": "a calculated one from the Alexandria database"}, "values": {"magnetic_order": "antiferromagnetic", "kind_of_order_is_decided_in_this_method": false, "net_moment_μB_per_formula_unit": 0.0, "site_moments_μB": {"Ti": [0.7, -0.7], "Au": [0.06, -0.06, 0.0], "Ga": [0.03, -0.03, 0.0]}, "with_spin_orbit": {"sizes_of_spin_moments_μB": {"Ti": 0.7}}, "without_it_on_the_same_k_points": {"sizes_of_spin_moments_μB": {"Ti": 0.7}}, "list_of_orders": [{"order": "parallel spins", "energy_meV_per_magnetic_atom": 0}, {"order": "the ground state's order (spins opposed in half of the Ti–Ti pairs at 2.85 Å, none at 2.91 Å and none at 3.95 Å)", "energy_meV_per_magnetic_atom": 1.3}, {"order": "spins opposed in none of the Ti–Ti pairs at 2.85 Å, none at 2.91 Å and all at 3.95 Å", "energy_meV_per_magnetic_atom": 1.4}, {"order": "spins opposed in all of the Ti–Ti pairs at 2.85 Å, none at 2.91 Å and none at 3.95 Å", "energy_meV_per_magnetic_atom": 31}]}, "ground_state": {"method": "r²SCAN", "program": "dft", "energy_above_hull_meV_per_atom": 9}, "notes_on_the_results": {"notes": ["By their coarse meshes of k-points, the list's energies can be several meV off.", "The magnetic order is undecided, since the lowest states are too close to rank with confidence. One of them has a net moment of 1.8 μB per formula unit, and the values are for another. Spins are opposed in half of the Ti–Ti pairs at 2.84 Å and in none at 2.91 Å. The spins form (100) layers 2.8 Å apart, two up and two down.", "This is the lowest state found from 11 collinear starts. The list's distances and energies, per Ti, are from rougher runs with fewer k-points, on the structure relaxed from parallel spins. With the two compared states relaxed and with the full k-points, this state lies 0.3 meV per Ti below parallel spins. The list leaves out further states, from +31 up.", "In its magnetic order, a distortion shifts atoms by up to 0.02 Å, which is averaged out in the structure that is given."]}}